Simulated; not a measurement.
{"formula": "Ca2Ag3Cl8", "space_group": "C2/m", "property": "orbital make-up of the electronic states", "method": {"name": "r²SCAN+rVV10, with Löwdin's projections of the states", "program": "our DFT code", "known_error": "In our tests on 61 crystals, our DFT code and VASP agreed within 0.05 eV on a centre and 1 point on a share nine times in ten, but another choice of orbitals often changes a share by 10 to 60% of itself, and typically moves a centre by 0.1 eV, or by 0.3 for an early metal's d and 0.7 for a metal's p."}, "notes": ["Our DFT code projects the states on free atoms' orbitals, made orthogonal by Löwdin's method, and our own script averages over energy, so counts and shares are approximate.", "A shell's centre is the mean energy of the middle 80% of its filled states, over all its element's atoms, and its marks are the means around their 10% and 90% points. Its count includes its share of the bonds, so a formally empty shell has one too.", "Energies are from the valence-band top, and states are counted down to −12 eV, or −17 for Cl 3p. A shell may have gaps between its marks, so its centre is a mean and needn't be a level. Weight in a distant band can pull a mark far out, and the centre too.", "The shares of the highest filled and the lowest empty state are means over any states that are degenerate with them. Those within 0.3 eV can differ, since a flatter band nearby can outweigh that state.", "The rest of the states lies in shells that aren't named, such as most elements' outer s, or in no orbital, as between the atoms. Most metals' empty p shells aren't projected on, so their neighbours' counts and shares take in part of that weight.", "The empty d shell of Ca is projected on for the shares, and not for the counts.", "The d shell of Ca is wide enough to take in part of the neighbours' states, so its weight in the filled states can be too high.", "The remaining notes are on the crystal's structure and ground state.", "r²SCAN+rVV10 can choose the wrong magnetic order, or give one to a crystal that really has none."], "caution": "The crystal's structure or ground state is in some doubt; see the notes after the results.", "values": {"filled_shells": {"Ag 4d": {"electrons_per_atom": 9.8, "centre_eV": -2.15, "lower_mark_eV": -3.8, "upper_mark_eV": -0.4}, "Cl 3p": {"electrons_per_atom": 5.6, "centre_eV": -2.45, "lower_mark_eV": -3.9, "upper_mark_eV": -0.7}}, "shares_within_0.3_eV_of_the_valence_band_top_percent": {"Ag 4d": 49, "Cl 3p": 48, "Ca 3d": 1, "the rest": 2}, "shares_within_0.3_eV_of_the_conduction_band_bottom_percent": {"Cl 3p": 56, "Ag 4d": 42, "Ca 3d": 1, "the rest": 1}, "shares_of_the_highest_filled_state_percent": {"Cl 3p": 52, "Ag 4d": 46, "the rest": 1}, "shares_of_the_lowest_empty_state_percent": {"Cl 3p": 55, "Ag 4d": 42, "Ca 3d": 2, "the rest": 1}}, "structure": {"cell": {"a": 12.774, "b": 7.885, "c": 6.508, "beta": 94.02}, "sites": [["Ag", "2a", 0, 0, 0], ["Ag", "4h", 0, 0.2468, 0.5], ["Ca", "4i", 0.2667, 0, -0.0003], ["Cl", "4i", 0.1145, 0, 0.6598], ["Cl", "4i", 0.3937, 0, 0.3478], ["Cl", "8j", 0.1381, 0.2342, 0.1644]], "relaxed_in": "r²SCAN+rVV10", "starting_structure": "a calculated one from the Alexandria database"}, "ground_state": {"method": "r²SCAN+rVV10", "program": "our DFT code", "energy_above_hull_meV_per_atom": 61, "magnetic_order": "antiferromagnetic"}, "notes_on_the_results": {"notes": ["The remaining notes are on the crystal's structure and ground state.", "In r²SCAN+rVV10, a gap as narrow as this crystal's is often half the real one, or less."]}, "run_times": {"this_property": ["Our DFT code, r²SCAN+rVV10 single point with density of states, 2 runs (26 atoms, 60 k-points, 360-point k-mesh for the density of states, spin-polarised): 4.3 to 5.3 min each on 16 vCPUs (Intel Xeon).", "Of these, the runs added for the analysis of the shells (methods run: r²SCAN+rVV10) used 85 vCPU-minutes.", "Of these, the runs added for the analysis of the band edges (methods run: r²SCAN+rVV10) used 69 vCPU-minutes.", "A calculation may also rest on runs that weren't added for it."]}}